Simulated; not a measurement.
{"formula": "K2B4O7", "space_group": "P-1", "property": "relaxed structure and ground state", "method": {"name": "PBEsol", "program": "dft", "in_general": "The crystal is relaxed with density functional theory in a plane-wave PAW code, using PBEsol, a GGA functional, with spin. DFT starts from a learned potential's guess (PET-MAD or PET-OMat) where that lies near the starting structure, and from the starting structure too where the guess goes far. A few collinear magnetic orders are tried wherever a moment survives, and the relaxation keeps the starting symmetry unless such an order lowers it. All this is at 0 K, for perfectly ordered crystals, without zero-point energy, spin–orbit coupling, a Hubbard U or long-range dispersion forces."}, "values": {"volume_Å3_per_atom": 11.98, "density_g_per_cm3": 2.49, "formation_energy_eV_per_atom": -2.459, "band_gap_eV": 4.93, "least_direct_gap_eV": 4.98, "magnetic_order": "none"}, "structure": {"cell": {"a": 6.487, "b": 9.64, "c": 10.407, "alpha": 89.35, "beta": 77.41, "gamma": 78.84}, "sites": [["K", "2i", 0.135, 0.1245, 0.0389], ["K", "2i", 0.1627, 0.522, 0.1263], ["K", "2i", 0.2512, 1.0036, 0.4057], ["K", "2i", 0.2912, 0.6275, 0.5019], ["B", "2i", 0.0496, 0.152, 0.7295], ["B", "2i", 0.1681, 0.2991, 0.5444], ["B", "2i", 0.3095, 0.9089, 0.7301], ["B", "2i", 0.3124, 0.3125, 0.7471], ["B", "2i", 0.3665, 0.8088, 0.1595], ["B", "2i", 0.3751, 0.5544, 0.8118], ["B", "2i", 0.3839, 0.2995, 0.3138], ["B", "2i", 0.4414, 0.7749, 0.9066], ["O", "2i", 0.0129, 0.226, 0.6067], ["O", "2i", 0.152, 0.8732, 0.1851], ["O", "2i", 0.152, 0.2316, 0.8038], ["O", "2i", 0.1799, 0.0112, 0.6759], ["O", "2i", 0.1793, 0.3202, 0.4117], ["O", "2i", 0.2676, 0.4443, 0.83], ["O", "2i", 0.2976, 0.8996, 0.8631], ["O", "2i", 0.2997, 0.3513, 0.6091], ["O", "2i", 0.3263, 0.6532, 0.9139], ["O", "2i", 0.3522, 0.2573, 0.1882], ["O", "2i", 0.4559, 0.8132, 0.6401], ["O", "2i", 0.4612, 0.764, 0.2628], ["O", "2i", 0.472, 0.4336, 0.3011], ["O", "2i", 0.4869, 0.7996, 0.0336]], "relaxed_in": "PBEsol", "starting_structure": "a measured one from the Crystallography Open Database", "before_relaxation": {"space_group": "P-1", "cell": {"a": 6.484, "b": 9.604, "c": 10.413, "alpha": 89.28, "beta": 77.25, "gamma": 78.75}, "sites": [["K", "2i", 0.1306, 0.1249, 0.0414], ["K", "2i", 0.1639, 0.52, 0.1255], ["K", "2i", 0.2508, 0.9988, 0.4071], ["K", "2i", 0.2876, 0.6257, 0.5026], ["B", "2i", 0.0498, 0.1547, 0.7321], ["B", "2i", 0.1685, 0.3, 0.5461], ["B", "2i", 0.3088, 0.9112, 0.7296], ["B", "2i", 0.3134, 0.3137, 0.7492], ["B", "2i", 0.3668, 0.8075, 0.1562], ["B", "2i", 0.3747, 0.5566, 0.8119], ["B", "2i", 0.3839, 0.2978, 0.3157], ["B", "2i", 0.4431, 0.7772, 0.9055], ["O", "2i", 0.0119, 0.23, 0.6102], ["O", "2i", 0.1519, 0.8687, 0.181], ["O", "2i", 0.1553, 0.2313, 0.8057], ["O", "2i", 0.1762, 0.0121, 0.6775], ["O", "2i", 0.1803, 0.3206, 0.4147], ["O", "2i", 0.2669, 0.4467, 0.8306], ["O", "2i", 0.2982, 0.9015, 0.8621], ["O", "2i", 0.3034, 0.3501, 0.6101], ["O", "2i", 0.329, 0.6545, 0.9134], ["O", "2i", 0.351, 0.2554, 0.1907], ["O", "2i", 0.4554, 0.8167, 0.639], ["O", "2i", 0.4593, 0.7619, 0.2593], ["O", "2i", 0.4749, 0.431, 0.3019], ["O", "2i", 0.4884, 0.8023, 0.0314]]}}, "measured": ["Measured at an unlisted temperature: a = 6.484 Å, b = 9.604 Å, c = 10.413 Å, α = 89.28°, β = 77.25° and γ = 78.75° (Krogh-Moe, Acta Crystallographica B 28, 3089, 1972; COD 2107366). The relaxed volume is 0.5% larger. In the measured cell, the relaxed fractional coordinates put every atom within 0.07 Å of its measured place."], "notes_on_the_results": {"notes": ["Relaxed K₂B₄O₇: space group P-1, 52 atoms in the primitive cell, 11.98 Å³ per atom, 2.49 g/cm³", "Neighbours: K1 has 8 O (6 at 2.63 to 2.84 and 2 at 3.27 to 3.28 Å) [1 more O at 3.49 Å]. K2 has 8 O at 2.65 to 3.43 Å [4 more O at 3.54 to 3.65 Å]. K3 has 10 O at 2.72 to 3.38 Å [1 more O at 3.58 Å]. K4 has 8 O at 2.65 to 2.93 Å [1 more O at 3.37 Å]. B1, B4, B7 and B8 have 4 O at 1.44 to 1.51 Å. B2, B3, B5 and B6 have 3 O at 1.36 to 1.39 Å. O1 and O13 have 2 B at 1.38 to 1.51 Å (117° apart) and 3 K at 2.65 to 3.07 Å. O2, O3, O5, O7, O8 and O12 have 2 B at 1.36 to 1.50 Å (116 to 137° apart) and 2 K at 2.63 to 3.00 Å. O4 and O6 have 2 B at 1.37 to 1.50 Å (128 to 131° apart) and 2 K (1 at 2.68 to 2.75 and 1 at 3.08 to 3.12 Å). O9 has 2 B at 1.38 and 1.50 Å (121° apart) and 3 K (1 at 2.65, 1 at 3.27 and 1 at 3.36 Å). O10 and O11 have 2 B at 1.39 to 1.50 Å (110 to 120° apart) and 3 K (2 at 2.74 to 2.81 and 1 at 3.37 to 3.38 Å). O14 has 2 B at 1.37 and 1.45 Å (133° apart) and 1 K at 2.65 Å. The shortest K–B distance is 3.06 Å and K–K 3.28 Å.", "Formation energy: −2.459 eV per atom, from bcc K (space group Im-3m), α-rhombohedral B (space group R-3m) and O₂ molecules.", "Magnetism: no moments survive from a start with parallel spins.", "Band gap (PBEsol): 4.93 eV, indirect, from the zone-boundary point k = (0.5, 0.5, 0) to Γ. The least direct gap is 4.98 eV, at Γ. Here k is in the reciprocal axes of the conventional cell."]}, "run_times": {"this_calculation": ["The learned potential PET-MAD, first guess at the structure, which DFT may not use (52 atoms): 28 s on 4 vCPUs (Intel Xeon).", "PBEsol single point, 2 runs (52 atoms): 27 s (18 k-points, spin-polarised) and 44 s (72 k-points) on 16 vCPUs (Intel Xeon).", "PBEsol relaxation (52 atoms, 18 k-points, 6 steps): 40 s on 16 vCPUs (AMD EPYC).", "PBEsol single point with band energies, 2 runs (52 atoms, 18 k-points): 21 s (bands at 74 k-points) and 86 s (bands at 15 k-points) on 16 vCPUs.", "Together these used 60 vCPU-minutes."]}}